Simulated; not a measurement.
{"formula": "KPO3", "space_group": "P2_1/c", "property": "point defect", "of": {"defect": "interstitial Li"}, "method": {"name": "DD-RSH-CAM supercell at one k-point, with the atoms held where r²SCAN left them after a search in PBEsol, and corrected for its size", "program": "VASP 6.6.1, with our DFT code for the band gap and the permittivities, and pydefect 0.10.1 for the correction"}, "notes": ["Charges from +1 to −1 were calculated, in a supercell of 120 atoms whose images lie 11.9 Å apart. There, at one mean-value k-point, away from Γ, VASP relaxed seven defect structures with PBEsol, and then, with r²SCAN, the best at each charge that the defect held. A relaxation stops, often at its first step in the second functional, once it is predicted to gain under 4 meV more in the first or 8 meV in the second, and that gain is counted. One that runs out of steps may have up to 50 meV left. The size correction (after Kumagai and Oba) uses a static permittivity of 4.8 to 5.5 by axis.", "Only its likeliest places were calculated, so a lower one may have been missed. Only the nearest neighbours are listed, so longer bonds may be left out.", "In our tests on nine oxides of Zn, Cd or main-group metals, DD-RSH-CAM's gap was always wider than the measured one, by 0.7 eV on average. So this gap may be too wide, and levels may lie nearer one edge or both than is given.", "The remaining notes are on the crystal's structure and ground state.", "The gap in r²SCAN is typically 20 to 30% too narrow, by our tests."], "caution": "Some of these results are doubtful; see the notes after them.", "structure": {"cell": {"a": 7.371, "b": 11.976, "c": 11.913, "beta": 114.96}, "sites": [["K", "4e", 0.0746, 0.1425, 0.4198], ["K", "4e", 0.2282, 0.082, 0.8784], ["K", "4e", 0.3056, 0.744, 0.9002], ["P", "4e", 0.2495, 0.171, 0.1769], ["P", "4e", 0.2825, 0.5715, 0.6541], ["P", "4e", 0.3914, 0.5549, 0.1638], ["O", "4e", 0.1037, 0.2379, 0.2045], ["O", "4e", 0.1526, 0.6617, 0.6644], ["O", "4e", 0.1614, 0.045, 0.1437], ["O", "4e", 0.2727, 0.5484, 0.0278], ["O", "4e", 0.2846, 0.5737, 0.2439], ["O", "4e", 0.3175, 0.2096, 0.0824], ["O", "4e", 0.36, 0.5768, 0.5576], ["O", "4e", 0.439, 0.1505, 0.3094], ["O", "4e", 0.4678, 0.5553, 0.79]], "relaxed_in": "r²SCAN", "starting_structure": "a measured one from the Crystallography Open Database"}, "values": {"host_band_gap_eV": 10.38, "stable_charges": [1, 0], "further_charges_may_be_stable": true, "transition_levels": [{"charges": "+1/0", "above_valence_band_eV": 8.76, "below_conduction_band_eV": 1.62}]}, "ground_state": {"method": "r²SCAN", "program": "our DFT code", "energy_above_hull_meV_per_atom": 0, "magnetic_order": "none"}, "notes_on_the_results": {"notes": ["VASP then ran DD-RSH-CAM on two of the defect's structures and on the perfect cell, with the atoms held. Those are the states that were stable in r²SCAN or might become so, and the hybrid hasn't tested any other charge. The valence-band top is the perfect cell's highest level, moved by r²SCAN's step from its k-point to the true top, and the gap of 10.4 eV is DD-RSH-CAM's by our DFT code. DD-RSH-CAM's share of exact exchange falls from 100% at short range to 45% at long range, which is the inverse of the crystal's electronic permittivity, and is half way between at 0.3 Å.", "As the Fermi level rises through the gap, the defect's charge goes from +1 to 0. (+1/0) lies 8.76 eV above the valence-band top and 1.62 eV below the conduction-band bottom. No negative state was found to be stable in the gap (but no starting structure put a second electron into the first one's distortion).", "Counting from the valence-band top, the study from r²SCAN's energies, in HSE06's gap of 7.0 eV, has (+1/0) at 4.59 eV. That puts (+1/0) 2.45 eV below HSE06's conduction-band bottom. That study's energy at a charge of 0 isn't plain r²SCAN's, whose self-interaction tends to spread a carrier. The trapped electron's energy is taken from its orbital, as calculated in the same structure without that carrier. Not all of that study's levels are settled.", "At a charge of +1, it has 4 O at 1.86 to 1.96 Å. At a charge of 0, with one unpaired electron and 75% of the atoms' spin on one P and two O, it has 4 O at 1.90 to 1.93 Å.", "At a charge of 0, DD-RSH-CAM leaves a force of 1.7 eV/Å, net of any in the perfect cell, on an atom, so that state might gain up to some tenths of an eV by relaxing. With self-interaction taken out, the study in r²SCAN traps an electron 2.45 eV from the conduction-band bottom, at a charge of 0. Methods can differ by half an eV or more on such a carrier, even on one structure.", "Another form of this crystal is 5 meV per atom lower, so this one may be unstable to a distortion that this supercell can't hold."], "on_the_method": {"known_error": "This sort of defect wasn't checked systematically, but donors' levels deeper than 0.1 eV were 0.4 eV from measured ones on average, and anion vacancies' 0.2 eV."}}, "run_times": {"this_property": ["Our DFT code, r²SCAN DFPT permittivity and Born charges with their ground state (60 atoms, 12 k-points, further k-points of its own for the field's response): 33 s on 16 vCPUs (Intel Xeon).", "Our DFT code, RPA@r²SCAN dielectric matrix at one q-point with its ground state (60 atoms, 2 k-points, 3,977 empty bands, 100 eV screening cutoff): 15 min on 16 vCPUs (Intel Xeon).", "Our DFT code, DD-RSH-CAM single point (60 atoms, 6 k-points): 2.7 min on 32 vCPUs (Intel Xeon).", "Our DFT code, DD-RSH-CAM's screened stand-in single point with band energies (60 atoms, 6 k-points, bands at 1 k-point): 4.0 min on 32 vCPUs (Intel Xeon).", "Our DFT code, r²SCAN single point (60 atoms, 12 k-points): 10 s on 16 vCPUs (Intel Xeon).", "Our DFT code, HSE06 single point with band energies (60 atoms, 6 k-points, bands at 1 k-point): 5.4 min on 32 vCPUs (AMD EPYC).", "Our DFT code, r²SCAN single point with band energies (60 atoms, 24 k-points, bands at 4 k-points): 31 s on 16 vCPUs (Intel Xeon).", "Our DFT code, r²SCAN DFPT Γ-point phonons, permittivity and Born charges with their ground state (60 atoms, 12 k-points, further k-points of its own for the field's response): 4.8 min on 16 vCPUs (Intel Xeon).", "pydefect, finite-size charge corrections, 14 runs: 2 to 4 s each on 4 vCPUs, summing to 39 s.", "Its runs, timed or not, include those on the perfect crystal, and the semilocal search for the defect's structures."]}}